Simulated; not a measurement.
{"formula": "C10H9F2N3O", "space_group": "P-1", "property": "refractive index and optical absorption", "method": {"name": "r²SCAN+rVV10 by independent particles, moved to HSE06's gap, without excitons, local fields, phonons or spin–orbit coupling", "program": "dft", "known_error": "In our tests on three crystals of molecules or rare-gas atoms the refractive index was 6 to 9% too high, partly because their relaxed cells are denser than the measured ones."}, "notes": ["Local fields, which are strong in a molecule or a molecular ion, would lower the index most along its bonds, and can halve the birefringence, though they hardly changed a carbonate's.", "The onsets rest on HSE06's gap, which is too narrow in such crystals, and leave out excitons, which lower a real edge and so take back much of that error, or reverse it. In our two tests, that gap lay 0.3 and 0.4 eV above the measured edge of absorption.", "Coordinates of k are in the reciprocal axes of the conventional cell.", "The remaining notes are on the crystal's structure and ground state.", "In a crystal of molecules, the gap in r²SCAN+rVV10 was typically 35 to 45% narrower than by G₀W₀ in our tests."], "structure": {"cell": {"a": 7.029, "b": 7.838, "c": 8.67, "alpha": 87.42, "beta": 81.78, "gamma": 85.42}, "sites": [["C", "2i", 0.1471, 0.0083, 0.2656], ["C", "2i", 0.1807, 0.515, 0.682], ["C", "2i", 0.1849, 0.3996, 0.8078], ["C", "2i", 0.1998, 0.8252, 0.2953], ["C", "2i", 0.2555, 0.4611, 0.5326], ["C", "2i", 0.2607, 0.2314, 0.7871], ["C", "2i", 0.2981, 0.5483, 0.2498], ["C", "2i", 0.2978, 0.7379, 0.0163], ["C", "2i", 0.334, 0.2932, 0.5102], ["C", "2i", 0.3345, 0.1794, 0.6379], ["H", "2i", 0.0384, 0.0232, 0.187], ["H", "2i", 0.0886, 0.0674, 0.3753], ["H", "2i", 0.1206, 0.6453, 0.6978], ["H", "2i", 0.1273, 0.4403, 0.924], ["H", "2i", 0.2715, 0.075, 0.2111], ["H", "2i", 0.2625, 0.1428, 0.8864], ["H", "2i", 0.3668, 0.6233, 0.9597], ["H", "2i", 0.3938, 0.2537, 0.3945], ["H", "2i", 0.3933, 0.0484, 0.6197], ["O", "2i", 0.3501, 0.4152, 0.1828], ["N", "2i", 0.1893, 0.7491, 0.4317], ["N", "2i", 0.2514, 0.5794, 0.4059], ["N", "2i", 0.2674, 0.7105, 0.18], ["F", "2i", 0.1262, 0.7832, 0.9625], ["F", "2i", 0.4075, 0.8716, 0.977]], "relaxed_in": "r²SCAN+rVV10", "starting_structure": "a measured one from the Crystallography Open Database"}, "values": {"refractive_index_at_long_wavelengths": 1.72, "electronic_permittivity": 2.95, "refractive_index_at_589_nm": 1.76, "refractive_index_at_589_nm_by_polarisation": {"at 16° from a": 1.49, "at 38° from b": 1.82, "at 34° from c": 1.94}, "birefringence_at_long_wavelengths": 0.391, "birefringence_at_589_nm": 0.447, "abbe_number": 24, "onset_of_direct_absorption_at_1_per_μm_eV": 4.62, "onset_above_band_gap_eV": 0.01, "onset_of_direct_absorption_at_10_per_μm_eV": 4.75, "direct_absorption_at_589_nm_per_μm": 0, "efficiency_of_an_ideal_solar_cell_0.5_μm_thick_by_direct_absorption_percent": 0.0}, "ground_state": {"method": "r²SCAN+rVV10", "program": "dft", "energy_above_hull_meV_per_atom": 288, "magnetic_order": "none"}, "notes_on_the_results": {"notes": ["Every transition is moved up by 0.83 eV, which makes the least direct gap 4.62 eV, as in HSE06. That is also its band gap, to within 0.02 eV.", "The transition across r²SCAN+rVV10's least direct gap, at the zone-boundary point k = (0, 0.5, 0), is weak: its Kane energy 2|p|²/m is 0.25 eV, as a mean over polarisations. The first transition at that point whose mean Kane energy is 1 eV or more lies 0.17 eV higher.", "Some polarisation reaches 1 per μm at 4.62 eV, and at 5.70 eV all of them do, a spread of 1.08 eV. The first polarisation lies at 26° from c and the last at 14° from a, 82° apart.", "Up to 12 eV, the mean ε₂, smoothed by 0.1 eV, has peaks of 4.2 at 5.0 eV, 3.3 at 6.1 eV and 1.9 at 7.9 eV.", "The remaining notes are on the crystal's structure and ground state.", "Its volume ends 9% smaller than in the measured structure from which it began. The calculation leaves out thermal and zero-point expansion."]}, "run_times": {"this_property": ["HSE06 single point with band energies (50 atoms, 12 k-points, bands at 6 k-points): 33 s on 16 vCPUs (Intel Xeon).", "r²SCAN+rVV10 single point with independent-particle optics (50 atoms, 40 k-points, 201 bands, k·p interpolation between the k-points): 43 s on 16 vCPUs (Intel Xeon).", "r²SCAN+rVV10 single point with independent-particle optics (50 atoms, 40 k-points, 1 k-point for the optics, 75 empty bands): 34 s on 16 vCPUs (Intel Xeon).", "Together these used 29 vCPU-minutes."]}}